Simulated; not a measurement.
{"formula": "Cs3BaMg2Br9", "space_group": "P-3m1", "property": "effective masses", "method": {"name": "r²SCAN+rVV10 without spin–orbit coupling or phonons, as the bare bands' conductivity masses, averaged over each edge's carriers at 300 K", "program": "The DFT code and BoltzTraP2 26.3.1", "known_error": "In our tests against HSE06 with spin–orbit coupling, r²SCAN's mean masses were 8% off for the electrons of 12 semiconductors and 13% off for the holes of nine, which were mostly too light."}, "notes": ["A carrier's mass is the harmonic mean over directions.", "The distance to the next band is the least at one k-point, among the states within 0.1 eV of the edge.", "Spin–orbit coupling splits a degenerate valence top, and can make the holes' density-of-states mass lighter.", "The remaining notes are on the crystal's structure and ground state.", "The gap of a halide in r²SCAN+rVV10 is typically 25 to 35% too narrow, by our tests."], "structure": {"cell": {"a": 7.848, "c": 9.94}, "sites": [["Cs", "1a", 0, 0, 0], ["Cs", "2d", "1/3", "2/3", 0.3115], ["Ba", "1b", 0, 0, 0.5], ["Mg", "2d", "1/3", "2/3", 0.8496], ["Br", "3e", 0.5, 0, 0], ["Br", "6i", 0.1771, 0.8229, 0.6939]], "relaxed_in": "r²SCAN+rVV10", "starting_structure": "a calculated one from the Alexandria database"}, "values": {"electron_mass_mₑ": 0.36, "electron_masses_by_direction_mₑ": {"in the ab plane": 0.34, "along c": 0.41}, "electron_density_of_states_mass_mₑ": 0.35, "effective_density_of_conduction_states_at_300_K_per_cm3": 5.2e+18, "conduction_bottom_at": "Γ", "distance_to_the_next_conduction_band_eV": 0.86, "hole_mass_mₑ": 2.2, "hole_masses_by_direction_mₑ": {"in the ab plane": 2.0, "along c": 2.8}, "hole_density_of_states_mass_mₑ": 7.5, "effective_density_of_valence_states_at_300_K_per_cm3": 5.2e+20, "valence_top_at": "A", "distance_to_the_next_valence_band_eV": 0.0}, "ground_state": {"method": "r²SCAN+rVV10", "program": "dft", "energy_above_hull_meV_per_atom": 58, "magnetic_order": "none"}, "notes_on_the_results": {"notes": ["Three bands meet at the valence top, to within 5 meV."]}, "run_times": {"this_property": ["r²SCAN+rVV10 single point with band energies, 5 runs (15 atoms, 18 k-points): from 8 s (bands at 20 k-points) to 34 s (bands at 320 k-points) on 16 vCPUs (Intel Xeon), summing to 1.8 min.", "BoltzTraP2, band interpolation and Boltzmann transport (15 atoms, 10 bands, 191 irreducible k-points): 5 s on 4 vCPUs (AMD EPYC).", "Together these used 29 vCPU-minutes."]}}